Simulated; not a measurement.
{"material": "amorphous SiO₂/largely crystalline HfO₂ with an oxide layer of 75% Pb and 25% Sc", "family": "dipole layers between amorphous silica and largely crystalline hafnia", "design": {"dopant": "Sc", "codopant": "Pb", "share": 75}, "added_cations_1e14_per_cm2": {"Pb": 5.44, "Sc": 1.81}, "method": "Learned potentials made this structure. NEP89 quenched the two films, and PET-MAD relaxed them, and then, with every mass set to 25 u, melted the middle of the stack at 5000 K, held it at 3200 K for 4.5 ps, cooled it to 1400 K in 9 ps and then to 100 K, and relaxed it. r²SCAN at 500 eV (PAW, Γ point, dipole correction) then relaxed it for up to 12 steps, towards 0.12 eV/Å. Atoms tagged 0 stayed where the potentials put them, and those tagged 2 moved as one body. The undoped stacks' and crystalline oxides' values were calculated beforehand in the DFT code, with the same PAW files. A threshold shift is the vacuum step of a blank, which is the same stack with a layer of HfO₂, less this stack's.", "check_against_measurements": "This method missed its check: for six elements, differences between mean shifts were 0.32 V off, where 0.25 was allowed and predicting no change gives 0.44. That supports a large change's direction, and not its size. The other quantities are unchecked. No measured shift was compared for Pb. Measured with Sc alone, in other stacks: −0.05 V for a whole film of its oxide, with fixed charge taken out (Adachi et al., ECS Transactions 11(4), 157, 2007).", "limits": "There is no silicon channel, gate metal or fixed charge, and the layer was put at the interface by hand. The potentials have no explicit long-range electrostatics. PET-MAD's energies favour large dipoles more than r²SCAN's do, so it probably exaggerates differences between layers. The slab's free faces can set its gap. The melt's height is fixed by an assumed volume for each oxide, which the added thickness mostly repeats.", "note": "This is one small glass. Its step scatters from glass to glass by 0.6 to 1.2 V, depending on the layer, so only the mean of many is a prediction. A state's shares are as the DFT code divides it among the atoms, and another division would give other shares.", "zero_of_the_shifts": "The blank only adds HfO₂ to HfO₂, which should shift nothing, yet its vacuum step lies 0.26 ± 0.05 V from that of the stack with no layer, for an unknown cause. So the zero of these shifts is unsure by about that much, and those from the blank were mostly more negative than the measured ones.", "threshold_shift_of_all_cells_V": {"mean": -0.781, "standard_error": 0.069, "cells": 127, "mean_from_the_stack_with_no_layer": -0.507}, "r2SCAN": {"vacuum_step_hafnia_less_silica_eV": -1.523, "slab_gap_eV": 3.425, "highest_filled_state_shares": {"O": 0.9, "Si": 0.01, "Hf": 0.02, "Sc": 0.0, "Pb": 0.06}, "lowest_empty_state_shares": {"O": 0.42, "Si": 0.0, "Hf": 0.58, "Sc": 0.0, "Pb": 0.0}, "threshold_shift_V": -0.152, "largest_force_left_eV_per_angstrom": 0.117, "dopants": {"Pb": {"effective_coordination_number": 3.4, "oxygen_bond_angstrom": 2.355, "share_of_its_oxygens_on_Si": 0.28, "share_of_its_oxygens_on_Hf": 0.83}, "Sc": {"effective_coordination_number": 4.04, "oxygen_bond_angstrom": 2.068, "share_of_its_oxygens_on_Si": 0.56, "share_of_its_oxygens_on_Hf": 0.44}}, "Si_O_Si_bridges": 44, "oxygens_on_one_Si": 8, "O_O_bonds": 0}, "structure_from_the_learned_potentials": {"cell_angstrom": [10.5, 10.5, 30.0], "elements": "O O O Si O O O Si Si Si O O O O Si O O O O O O O O O O Si Si O O O Si Si O Si O O Si O O O Si Si Si O Si O O Si O O O O O O O O Si O Si O O Si Si O Si O Si Si O Si O O O Hf O O Hf O O Hf O O O Hf O O Hf Hf Hf O O Hf Hf O O O Hf Hf O O O O O O O Hf O Hf Hf Hf O O O O O O O Hf O O Hf O O Hf O Hf O O O Hf Hf O Hf O O O O O O O O Hf Hf O Sc O Pb O O O Pb Pb Pb O O O Sc Pb O Pb O", "tags": "10011101101011011000001010011010111000100000101001110010001011000011011122122111111212222111221121222212211112121222111122112111111121211222212111111111111111111", "positions_angstrom": [[7.828, 8.223, 13.896], [8.244, 7.063, 5.368], [1.873, 1.411, 7.188], [3.616, 5.476, 11.151], [3.25, 5.474, 12.713], [2.398, 6.153, 10.338], [1.326, 9.439, 7.457], [6.65, 6.129, 10.826], [9.82, 2.749, 9.826], [7.905, 9.722, 8.664], [9.014, 3.04, 13.695], [9.821, 8.393, 6.647], [9.976, 9.132, 12.587], [0.042, 1.722, 15.474], [4.308, 3.884, 6.577], [2.732, 0.886, 11.713], [6.056, 3.072, 9.976], [9.495, 9.501, 8.994], [7.973, 9.884, 5.453], [5.726, 4.216, 5.854], [7.394, 2.097, 5.721], [3.8, 10.243, 7.682], [0.688, 2.492, 10.658], [7.485, 3.846, 7.77], [7.341, 5.956, 9.38], [7.238, 3.66, 6.157], [0.405, 1.994, 6.937], [3.756, 3.868, 10.778], [7.306, 4.815, 11.63], [1.698, 5.361, 7.924], [6.358, 9.215, 11.269], [2.68, 9.256, 8.304], [5.037, 6.046, 10.697], [3.109, 9.826, 11.376], [8.45, 2.374, 10.706], [7.784, 0.582, 7.783], [1.443, 4.853, 6.393], [3.001, 4.612, 5.882], [6.308, 2.685, 12.59], [8.394, 4.509, 5.379], [8.338, 4.94, 8.628], [3.43, 1.327, 7.577], [1.965, 6.646, 8.863], [0.536, 7.417, 8.92], [8.509, 9.498, 13.25], [4.382, 4.26, 8.181], [9.491, 4.33, 9.588], [0.031, 8.687, 8.049], [7.431, 8.528, 7.625], [2.539, 9.599, 9.874], [4.733, 9.494, 11.469], [7.353, 10.057, 12.221], [0.649, 3.451, 6.3], [0.347, 5.81, 5.59], [6.788, 9.751, 9.8], [4.195, 2.248, 6.49], [9.213, 5.822, 5.905], [9.158, 5.789, 7.532], [7.084, 3.146, 11.251], [9.852, 1.128, 6.057], [2.209, 8.901, 12.351], [1.468, 1.907, 11.995], [8.248, 0.815, 6.229], [3.086, 7.684, 8.244], [8.273, 8.459, 6.21], [10.147, 2.132, 8.332], [0.904, 8.829, 13.355], [4.54, 3.267, 9.466], [3.798, 1.894, 9.049], [9.743, 1.65, 14.05], [0.79, 7.292, 13.897], [6.814, 7.635, 11.37], [9.108, 1.015, 22.356], [5.184, 9.852, 23.057], [3.755, 3.202, 14.983], [3.91, 2.709, 24.254], [5.383, 6.172, 22.744], [4.793, 6.234, 20.608], [9.466, 7.847, 21.886], [3.222, 3.272, 20.388], [0.46, 5.815, 17.566], [1.419, 2.403, 20.615], [4.735, 5.247, 16.648], [2.804, 7.734, 24.0], [9.482, 8.342, 16.045], [1.016, 4.385, 22.561], [5.277, 2.639, 22.714], [7.738, 0.972, 23.892], [0.346, 6.381, 22.544], [1.268, 0.597, 17.633], [3.44, 4.378, 18.898], [0.127, 6.721, 15.783], [2.564, 4.388, 23.863], [3.364, 9.689, 24.449], [8.878, 3.808, 22.08], [7.145, 6.83, 21.742], [10.445, 2.583, 22.821], [1.554, 0.593, 19.534], [5.983, 8.12, 23.546], [6.832, 5.96, 24.241], [3.77, 4.292, 22.218], [6.298, 4.358, 22.337], [3.515, 1.351, 19.422], [8.698, 9.493, 23.854], [1.109, 8.33, 23.091], [8.428, 0.451, 19.276], [8.42, 2.428, 19.675], [5.286, 0.701, 20.096], [7.55, 4.012, 20.392], [7.959, 7.594, 23.415], [10.29, 10.482, 20.351], [9.106, 2.642, 24.374], [7.66, 9.484, 20.382], [1.433, 2.718, 24.426], [1.534, 6.143, 24.305], [1.088, 0.726, 22.885], [4.841, 9.414, 20.83], [7.991, 7.512, 19.955], [3.491, 7.272, 18.437], [8.639, 5.487, 19.818], [10.195, 9.822, 22.292], [3.837, 7.762, 22.342], [3.868, 7.521, 15.151], [3.839, 5.633, 14.925], [6.121, 0.029, 24.632], [5.046, 5.814, 18.574], [1.692, 5.176, 15.09], [6.45, 0.72, 18.616], [1.138, 9.778, 14.631], [3.509, 7.871, 20.38], [0.028, 10.138, 16.328], [1.276, 8.312, 16.972], [7.87, 4.286, 23.739], [6.561, 7.173, 18.618], [6.401, 0.911, 22.327], [6.446, 4.291, 18.684], [5.475, 4.902, 13.897], [6.631, 2.724, 24.222], [9.262, 6.018, 23.751], [3.787, 0.913, 22.378], [3.989, 6.0, 24.263], [0.961, 7.302, 18.783], [2.663, 1.108, 24.025], [1.594, 6.741, 20.726], [7.436, 4.219, 14.179], [7.128, 3.402, 15.886], [3.43, 8.946, 16.693], [8.833, 0.278, 14.268], [9.704, 7.984, 19.041], [2.114, 9.187, 19.714], [5.287, 2.885, 16.951], [1.803, 3.147, 16.259], [8.749, 4.085, 17.335], [0.27, 1.255, 12.838], [8.881, 5.643, 15.397], [8.995, 0.183, 17.474], [4.335, 3.329, 13.131], [0.864, 5.077, 12.912], [2.165, 3.086, 12.824], [7.366, 7.631, 15.881], [5.292, 2.688, 20.666]]}, "structure_after_r2SCAN": {"cell_angstrom": [10.5, 10.5, 30.0], "elements": "O O O Si O O O Si Si Si O O O O Si O O O O O O O O O O Si Si O O O Si Si O Si O O Si O O O Si Si Si O Si O O Si O O O O O O O O Si O Si O O Si Si O Si O Si Si O Si O O O Hf O O Hf O O Hf O O O Hf O O Hf Hf Hf O O Hf Hf O O O Hf Hf O O O O O O O Hf O Hf Hf Hf O O O O O O O Hf O O Hf O O Hf O Hf O O O Hf Hf O Hf O O O O O O O O Hf Hf O Sc O Pb O O O Pb Pb Pb O O O Sc Pb O Pb O", "tags": "10011101101011011000001010011010111000100000101001110010001011000011011122122111111212222111221121222212211112121222111122112111111121211222212111111111111111111", "positions_angstrom": [[7.578, 8.25, 14.003], [8.244, 7.063, 5.368], [1.873, 1.411, 7.188], [3.604, 5.448, 11.172], [3.26, 5.41, 12.74], [2.401, 6.141, 10.34], [1.326, 9.439, 7.457], [6.637, 6.098, 10.831], [9.802, 2.726, 9.83], [7.905, 9.722, 8.664], [9.025, 2.955, 13.745], [9.821, 8.393, 6.647], [9.886, 8.975, 12.718], [0.004, 1.578, 15.545], [4.308, 3.884, 6.577], [2.716, 0.828, 11.734], [6.054, 3.066, 9.95], [9.495, 9.501, 8.994], [7.973, 9.884, 5.453], [5.726, 4.216, 5.854], [7.394, 2.097, 5.721], [3.8, 10.243, 7.682], [0.645, 2.422, 10.687], [7.485, 3.846, 7.77], [7.337, 5.948, 9.384], [7.238, 3.66, 6.157], [0.405, 1.994, 6.937], [3.739, 3.851, 10.765], [7.273, 4.775, 11.622], [1.698, 5.361, 7.924], [6.343, 9.182, 11.274], [2.68, 9.256, 8.304], [5.023, 6.024, 10.712], [3.074, 9.768, 11.392], [8.43, 2.356, 10.696], [7.784, 0.582, 7.783], [1.443, 4.853, 6.393], [3.001, 4.612, 5.882], [6.275, 2.597, 12.547], [8.394, 4.509, 5.379], [8.338, 4.94, 8.628], [3.43, 1.327, 7.577], [1.965, 6.646, 8.863], [0.536, 7.417, 8.92], [8.418, 9.422, 13.333], [4.382, 4.26, 8.181], [9.486, 4.313, 9.588], [0.031, 8.687, 8.049], [7.431, 8.528, 7.625], [2.525, 9.577, 9.877], [4.706, 9.441, 11.479], [7.341, 10.01, 12.237], [0.649, 3.451, 6.3], [0.347, 5.81, 5.59], [6.794, 9.732, 9.811], [4.195, 2.248, 6.49], [9.213, 5.822, 5.905], [9.158, 5.789, 7.532], [7.058, 3.115, 11.246], [9.852, 1.128, 6.057], [2.132, 8.856, 12.346], [1.444, 1.838, 12.013], [8.248, 0.815, 6.229], [3.086, 7.684, 8.244], [8.273, 8.459, 6.21], [10.147, 2.132, 8.332], [0.869, 8.714, 13.408], [4.538, 3.265, 9.462], [3.798, 1.894, 9.049], [9.739, 1.559, 14.1], [0.84, 7.161, 13.921], [6.813, 7.606, 11.373], [8.766, 0.582, 22.468], [4.843, 9.418, 23.169], [3.726, 3.036, 14.937], [3.569, 2.276, 24.366], [5.042, 5.739, 22.856], [4.445, 5.776, 20.717], [9.12, 7.429, 21.979], [3.025, 2.828, 20.437], [0.267, 5.585, 17.598], [1.219, 2.005, 20.711], [4.558, 4.902, 16.732], [2.462, 7.301, 24.113], [9.48, 8.204, 15.896], [0.674, 3.952, 22.673], [4.936, 2.206, 22.826], [7.396, 0.539, 24.004], [0.004, 5.948, 22.656], [1.092, 0.345, 17.778], [3.177, 3.913, 18.922], [0.132, 6.557, 15.794], [2.222, 3.954, 23.976], [3.023, 9.256, 24.561], [8.536, 3.371, 22.19], [6.798, 6.432, 21.845], [10.104, 2.15, 22.933], [1.346, 0.211, 19.667], [5.641, 7.687, 23.658], [6.491, 5.526, 24.353], [3.428, 3.859, 22.33], [5.956, 3.924, 22.449], [3.328, 0.862, 19.592], [8.356, 9.06, 23.966], [0.768, 7.896, 23.203], [8.236, 0.07, 19.305], [8.219, 2.048, 19.733], [5.159, 0.233, 20.223], [7.258, 3.571, 20.468], [7.617, 7.16, 23.528], [10.034, 10.09, 20.466], [8.765, 2.209, 24.486], [7.324, 9.153, 20.439], [1.091, 2.284, 24.538], [1.192, 5.71, 24.417], [0.746, 0.293, 22.998], [4.54, 8.97, 20.939], [7.654, 7.141, 20.078], [3.253, 6.889, 18.54], [8.328, 5.096, 19.907], [9.853, 9.389, 22.404], [3.496, 7.329, 22.454], [3.837, 7.321, 15.348], [3.834, 5.458, 14.973], [5.78, -0.404, 24.744], [4.764, 5.416, 18.669], [1.674, 5.043, 15.147], [6.256, 0.374, 18.692], [1.119, 9.638, 14.702], [3.205, 7.442, 20.491], [-0.067, 10.011, 16.347], [1.116, 8.066, 17.094], [7.528, 3.852, 23.851], [6.25, 6.784, 18.756], [6.059, 0.477, 22.439], [6.141, 3.884, 18.817], [5.495, 4.772, 13.98], [6.29, 2.291, 24.334], [8.921, 5.585, 23.864], [3.446, 0.479, 22.49], [3.647, 5.567, 24.375], [0.635, 7.057, 18.897], [2.321, 0.675, 24.137], [1.222, 6.373, 20.805], [7.484, 4.156, 14.32], [7.163, 3.311, 16.01], [3.31, 8.668, 16.928], [8.796, 0.208, 14.316], [9.322, 7.638, 19.066], [1.819, 8.764, 19.79], [5.336, 2.578, 16.939], [1.866, 3.003, 16.317], [8.797, 3.977, 17.53], [0.281, 1.164, 12.896], [8.866, 5.522, 15.4], [8.827, -0.17, 17.503], [4.336, 3.221, 13.115], [0.843, 4.96, 12.924], [2.156, 3.035, 12.796], [7.384, 7.522, 15.982], [5.077, 2.242, 20.777]]}, "run_times": ["melt and quench of 2 cells with the learned potential PET-MAD, 64 runs (161 atoms): 2,574 to 8,389 s each on 4 vCPUs (AMD EPYC, Intel Xeon).", "r²SCAN relaxation, 128 runs (161 atoms): 114 to 1,259 s each on 16 vCPUs (AMD EPYC, Intel Xeon).", "HSE06 single point, 4 runs (161 atoms): 429 to 962 s each on 16 vCPUs (AMD EPYC, Intel Xeon)."]}